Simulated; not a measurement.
{"formula": "BaPd2SnS4", "space_group": "C2", "property": "Mössbauer parameters", "of": {"nucleus": "119Sn"}, "method": {"name": "r²SCAN", "program": "dft", "known_error": "In our tests its isomer shifts missed 27 measured ones by 0.12 mm/s on average, and its splittings were typically a quarter off, and too large for tin(II)."}, "notes": ["The parameters are for atoms at rest. Velocities are for the γ ray of 23.87 keV. The splitting has the sign of eQVzz, for the excited level's tabulated quadrupole moment Q of −132 mb (Stone, IAEA, INDC(NDS)-0833, 2021).", "The isomer shift is against CaSnO₃ or SnO₂, from the density at the nucleus by a straight line that is fitted to the measured shifts of 27 sites. How well it ranks similar crystals hasn't been tested.", "Spin–orbit coupling is left out, which can move the gradients at and beside Sn. In our tests it moved some heavy elements' by next to nothing, and Bi's in Bi₂Se₃ by over half.", "Where the asymmetry is near 1, the signs and Vzz's axis say little."], "values": {"sites": {"Sn": {"isomer_shift_mm_per_s": 1.49, "quadrupole_splitting_mm_per_s": -1.01, "Vzz_1e21_V_per_m2": 10.9, "asymmetry": 0.87, "Vzz_axis": "at 88° to its shortest bond (to S)"}}}, "structure": {"cell": {"a": 11.508, "b": 5.301, "c": 8.024, "beta": 131.22}, "sites": [["Ba", "2a", 0, 0, 0], ["Pd", "4c", 0.1499, 0.8403, 0.5613], ["Sn", "2b", 0, 0.4112, 0.5], ["S", "4c", 0.1198, 0.5213, 0.3249], ["S", "4c", 0.1815, 0.1311, 0.8094]], "relaxed_in": "r²SCAN", "starting_structure": "a calculated one from the Alexandria database"}, "ground_state": {"method": "r²SCAN", "program": "dft", "energy_above_hull_meV_per_atom": 105, "magnetic_order": "none"}, "notes_on_the_results": {"notes": ["By Löwdin's projections, Sn's valence shell holds 1.24 s and 2.14 p electrons, of which the p orbital along the axis of Vzz holds 0.66 electrons, and the two across it 0.74 each on average. These counts move charge from anions to cations, so they compare only between sites with like neighbours, and to about 0.03 electron. In our tests an imbalance of under 0.2 electron followed the gradient poorly. In a few test crystals an s electron was worth about +3.6 mm/s of shift, and a p electron −0.4.", "The remaining notes are on the crystal's structure and ground state.", "At its size, the gap in r²SCAN is typically 20 to 40% too narrow, by our tests, and can be under half the real one."]}, "run_times": {"this_property": ["r²SCAN single point with electric field gradients (8 atoms, 245 k-points): 21 s on 4 vCPUs (AMD EPYC).", "r²SCAN single point (8 atoms, 245 k-points): 31 s on 4 vCPUs (AMD EPYC).", "Together these used 3.5 vCPU-minutes."]}}